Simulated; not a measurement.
{"step": "Ni(CH2CHCH)* → Ni* + CH2CHCH*", "face": "NiSi(111)", "about": "Part of a network of reactions for the thermal atomic layer deposition of NiSi on itself. The slab was cut from the crystal at rev-vdW-DF2's lattice (a = 5.156, b = 3.364, c = 5.600 Å), and is 8.2 Å thick, with its lowest 57% of atoms held and Ni and Si outermost. In rev-vdW-DF2 it had the lowest surface energy, by only 1 to 3%, of 39 endings of 9 low-index faces that aren't polar, each in its smallest cell, at chemical potentials midway between those of the film's equilibria with its two neighbouring solids. In rev-vdW-DF2's tests of this slab with Cl, CO and an adatom, a finer k-mesh than the energies' moved an energy of adsorption by up to 0.01 eV (0.8%), a wider cell (where the site was the same) by 0.009 eV (0.7%), and more held layers by 0.03 eV (2.3%), where the percentages are of those energies' mean size.", "method": "Plane-wave PAW DFT in our DFT code. rev-vdW-DF2 made the structures and vibrations, from starts that learned potentials proposed, and r²SCAN+rVV10, optB88-vdW and RPBE are single points on those structures. optB88-vdW is close kin to rev-vdW-DF2, so their agreement shows little, and RPBE has no dispersion, so it binds large fragments too weakly. A star marks what is adsorbed. Each fragment is alone in its cell on a clean face, where a film that grows is crowded and rough. Energies are electronic, with no zero-point energy unless they say so. The slab is Ni42Si48, with its lowest 51 atoms held, in a cell of 1.16 nm² by 25 Å, with a dipole correction. Its k-mesh is 2×2 shifted for structures and 3×3 shifted for energies, which are extrapolated from a Gaussian smearing of 0.2 eV. Each energy had a search for lower electronic states. rev-vdW-DF2's also tested for a magnet, and the other methods have spin only where it found one. Wavenumbers are with the slab held still, so by the reduced mass the stretch of a bond to one of its atoms is too low, by up to about half where that atom is much the lighter. Reactants and products are each at their lowest found, and apart, from runs that aren't among those timed here. Atoms count as bonded within 1.22 times the sum of their covalent radii plus 0.1 Å, and hollows of different stacking aren't told apart.", "search": "The learned potential PET-MAD began 32 scans, and refined the lowest, which it also tried at 24 other places. Another learned potential climbed from 32 copies of the lowest tops. DFT tried 2 of the lowest paths, and a lower one may exist. Moves between sites and conformers are taken to be faster than the step. One calculator jumped between all these structures, which is the likely cause of any warning on its trajectory's energy.", "known_errors": ["Against 15 barriers of small molecules on Ru, Rh, Ir and NiAl, derived from measurements (three are those of functionals that match molecular beams, one of them RPBE), the mean absolute error was 0.41 eV (46% of the mean size) in rev-vdW-DF2, 0.50 (55%) in r²SCAN+rVV10, 0.35 (39%) in optB88-vdW and 0.16 (18%) in RPBE. On average rev-vdW-DF2 put the 7 from the gas 0.56 eV (77%) too low, the 5 splittings on the surface 0.29 eV (31%) too low and the 3 recombinations 0.28 eV (22%) too high. In rev-vdW-DF2, 29 differences between them of over 0.2 eV (0.87 on average) were 58% off, and 86% had the right sign. So rev-vdW-DF2 missed our pass mark (0.2 eV and 25%, with differences under 50% off and 85% right in sign). RPBE met it. Trends between faces are barely tested. No measured case had a halogen, a precursor or a large ligand, or was on Mo or a silicide.", "In all 26 whole reactions that were checked against tabulated enthalpies (of metal halides, carbonyls and RuO₄), all four methods put the way from the gaseous precursor to the film too far uphill, by a mean 1.6 to 1.9 eV a molecule (47% to 57% of the mean size). Their spread doesn't show this error, and how it's shared among the steps is unknown.", "A random 162 steps were searched again on PET-MAD alone, about three times as hard and from another seed. In rev-vdW-DF2 its top was over 0.1 eV lower (about 14% of a typical barrier) in 24, and that much higher in 11. Only 10 of the lower ones were converged saddles that lead to the products, and those were at most 0.5 eV lower.", "As a test of the program alone, VASP made r²SCAN+rVV10 single points on the same structures for 1099 steps of smaller fragments without spin. Its barriers differed from our DFT code's by a mean 0.004 eV (0.6% of their mean size), and by at most 0.03."], "outcome": "The top is a saddle that was converged on DFT's forces, with a negative curvature along its mode. DFT relaxations from its two sides gave the structures before and after it. Those could stop at 0.05 eV/Å, so either may be a shelf and no true minimum.", "top_above_the_reactants_eV": {"rev-vdW-DF2": 0.68, "r²SCAN+rVV10": 0.59, "optB88-vdW": 0.73, "RPBE": 0.74, "range": "0.15 eV, 22% of their mean size (0.14 eV without RPBE)"}, "reaction_energy_eV": {"rev-vdW-DF2": -0.07, "r²SCAN+rVV10": -0.13, "optB88-vdW": -0.06, "RPBE": -0.12, "range": "0.07 eV, of values near zero (0.07 eV without RPBE)", "signs": "agree"}, "rates": {"about": "By transition-state theory, at kT/h over the highest in free energy of the top and the two sides, with no tunnelling, diffusion or count of equivalent paths. Where two fragments meet, a constant is per site, and is to be multiplied by both coverages. The adsorbate's atoms vibrate harmonically on a rigid slab, with imaginary modes and those under 50 cm⁻¹ raised to that, which understates the entropy of what is loosely bound.", "°C": [200, 300, 400], "forward": {"rev-vdW-DF2_zero_point_change_to_the_top_eV": -0.01, "rev-vdW-DF2_prefactor_over_the_top_at_300_°C_per_s": "4.4e+12", "log10_rate_constant_per_s": {"rev-vdW-DF2": [5.5, 6.8, 7.6], "r²SCAN+rVV10": [6.4, 7.5, 8.3], "optB88-vdW": [4.9, 6.3, 7.3], "RPBE": [4.9, 6.2, 7.2], "range": [1.5, 1.3, 1.1], "range_without_RPBE": [1.5, 1.2, 1.0]}}, "backward": {"rev-vdW-DF2_zero_point_change_to_the_top_eV": -0.02, "rev-vdW-DF2_prefactor_over_the_top_at_300_°C_per_s": "5.2e+12", "log10_rate_constant_per_s": {"rev-vdW-DF2": [4.9, 6.3, 7.2], "r²SCAN+rVV10": [5.2, 6.6, 7.5], "optB88-vdW": [4.5, 6.0, 7.0], "RPBE": [3.7, 5.3, 6.4], "range": [1.5, 1.3, 1.1], "range_without_RPBE": [0.7, 0.6, 0.5]}}}, "in_rev-vdW-DF2": {"apart": {"Ni(CH2CHCH)*": "Ni to 2 Ni and 3 Si; C to 1 Si (×2)", "Ni*": "Ni to 3 Ni and 3 Si", "CH2CHCH*": "C to 1 Ni and 1 Si; C to 1 Ni; C to 1 Si"}, "along_the_path": {"before": {"eV_against_the_top_on_the_structures_mesh": -0.06, "parting_Ni1–C2_Å": 2.19, "bonded": "Ni to 5 Ni and 4 Si; C to 1 Ni and 1 Si; H to 1 Ni; C to 1 Si"}, "top": {"eV_against_the_top_on_the_structures_mesh": 0.0, "parting_Ni1–C2_Å": 2.69, "bonded": "Ni to 5 Ni and 4 Si; C to 1 Si (×2)"}, "after": {"eV_against_the_top_on_the_structures_mesh": -0.34, "parting_Ni1–C2_Å": 3.67, "bonded": "Ni to 5 Ni and 4 Si; C to 2 Si; C to 1 Si"}}, "at_the_top": {"bonds_to_the_slab_Å": {"Ni1–Si(s)": [2.24, 2.26, 2.34, 2.35], "Ni1–Ni(s)": [2.33, 2.38, 2.5, 2.58, 2.72], "C2–Si(s)": [1.89], "C6–Si(s)": [1.94]}, "own_bonds_Å": {"C2–H3": 1.11, "C2–C4": 1.37, "C4–H5": 1.1, "C4–C6": 1.48, "C6–H7": 1.1, "C6–H8": 1.11}, "bader_charge_e": -1.64, "bader_charges_e": {"Ni1": -0.39, "C2": -0.74, "H3": 0.02, "C4": -0.01, "H5": 0.03, "C6": -0.61, "H7": 0.03, "H8": 0.04}, "work_function_eV": {"clean": 4.92, "with_it": 4.47}, "d_band_centre_of_the_bonded_atoms_when_clean_eV": -2.18, "largest_move_of_a_slab_atom_Å": 0.69, "wavenumbers_cm-1": "42 134 167 188 219 278 322 412 469 562 701 717 900 967 1056 1100 1194 1303 1387 1479 2895 2905 2996 3016", "structure_Å": "Ni1 0.00 0.00 -1.04; C2 -0.23 -0.74 1.53; H3 -1.17 -0.33 1.93; C4 0.90 -0.27 2.13; H5 0.80 0.55 2.86; C6 2.28 -0.77 1.89; H7 3.03 -0.22 2.48; H8 2.35 -1.84 2.15; Si(s) 0.87 -0.31 -3.20; Ni(s) 0.15 1.89 -2.99; Ni(s) -0.90 -1.82 -2.63; Si(s) -1.78 0.37 -2.35; Ni(s) 1.58 -1.85 -1.62; Ni(s) 2.12 0.82 -1.52; Si(s) 0.40 2.18 -0.58; Si(s) -0.45 -1.98 0.12; Ni(s) -2.18 0.04 -0.08; Si(s) 2.82 -0.78 0.03"}}, "doubts": ["Some of these results are doubtful; see the notes after them."], "notes_on_the_results": {"doubts": ["On a rigid slab the saddle has no imaginary mode, so its lowest one is left out of the rates."]}, "run_times": ["a search for a fragment's poses with the learned potential PET-MAD (98 atoms): 821 s on 16 vCPUs (AMD EPYC).", "a search for a step's saddles with the learned potential PET-MAD (98 atoms): 2,517 s on 16 vCPUs (AMD EPYC).", "rev-vdW-DF2 search for a saddle and its ends in our DFT code, with the learned potential PET-MAD choosing the steps (98 atoms): 1,375 s on 16 vCPUs (AMD EPYC).", "rev-vdW-DF2 relaxation of a slab in our DFT code (90 atoms): 40 s on 16 vCPUs (AMD EPYC).", "rev-vdW-DF2 single point on a slab in our DFT code, with a search for lower electronic states, 3 runs (90 to 98 atoms): 27 to 349 s each on 16 vCPUs (AMD EPYC).", "r²SCAN+rVV10 single point on a slab in our DFT code, with a search for lower electronic states, 2 runs (90 to 98 atoms): 126 to 234 s each on 16 vCPUs (AMD EPYC).", "optB88-vdW single point on a slab in our DFT code, with a search for lower electronic states, 2 runs (90 to 98 atoms): 44 to 68 s each on 16 vCPUs (AMD EPYC).", "RPBE single point on a slab in our DFT code, with a search for lower electronic states, 2 runs (90 to 98 atoms): 29 to 80 s each on 16 vCPUs (AMD EPYC).", "searches for saddles and their ends with a learned potential, and not DFT (98 atoms): 17 s on one shared H100.", "rev-vdW-DF2 force constants of an adsorbate by finite differences in our DFT code, 2 runs (98 atoms): 542 to 570 s each on 16 vCPUs (AMD EPYC)."]}